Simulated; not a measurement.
{"formula": "VB2", "space_group": "P6/mmm", "property": "the elastic constants, and the bulk, shear and Young's moduli", "method": {"name": "small strains, starting from the crystal as relaxed in optB86b-vdW", "program": "VASP 6.6.1", "run_in": "optB86b-vdW", "as_run": ["VASP strained the relaxed crystal, in optB86b-vdW."], "in_general": "The cell is strained slightly along each independent direction, its atoms are relaxed, and the elastic constants are read from the stresses, in the ground state's own method and magnetic order. The moduli are Hill's means for a dense polycrystal at 0 K. They say how a perfect crystal gives at first, and nothing of when it yields or breaks. Our DFT code, VASP or ABINIT gives the forces and stresses, and our own scripts fit the constants to them. Outside our DFT code they also relax the atoms, and they correct VASP's stress for its cutoff."}, "notes": ["VASP strained the relaxed crystal, in optB86b-vdW."], "structure": {"cell": {"a": 2.991, "c": 3.019}, "sites": [["V", "1a", 0, 0, 0], ["B", "2d", "1/3", "2/3", 0.5]], "relaxed_in": "optB86b-vdW", "starting_structure": "a measured one from the Crystallography Open Database"}, "values": {"bulk_modulus_in_GPa": 288, "shear_modulus_in_GPa": 244, "Young's_modulus_in_GPa": 570}, "notes_on_the_results": {"notes": ["Elastic constants in GPa (atoms relaxed under strains of about 2%, x along a and y in the plane of a and b): C₁₁ = 685, C₁₂ = 122, C₁₃ = 129, C₃₃ = 490, C₄₄ = 228.", "A polycrystal, by Hill's mean: bulk modulus 288 GPa, shear modulus 244 GPa, Young's modulus 570 GPa, Poisson's ratio 0.17."]}, "run_times": {"this_calculation": ["The learned potential PET-OMat, finite-difference Hessian to precondition DFT's relaxation, 4 runs (3 atoms): 1 to 12 s each on 4 vCPUs (AMD EPYC), summing to 25 s.", "VASP, optB86b-vdW relaxation in a fixed cell for the elastic constants, 4 runs (3 atoms, 15,000 k-points): from 50 s (1 step) to 5.7 min (2 steps) on 16 vCPUs, summing to 13 min.", "Together these used 3.5 vCPU-hours."]}}